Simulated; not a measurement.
{"formula": "MgTe", "space_group": "P6_3/mmc", "property": "Bader charges", "method": {"name": "r²SCAN+rVV10, with Bader's analysis of the density", "program": "our DFT code", "known_error": "In our tests on over 100 crystals, our DFT code's and VASP's mean charges of an element differed by 0.01 e in the median, and by about 0.3 e at most, in perchlorates, where our DFT code's match a calculation with all the electrons."}, "notes": ["A Bader charge is not an oxidation state: in a salt it's usually smaller, and in an alloy it also counts how the atoms share the space.", "Our own script averages the atoms' charges, and gives any maximum of the density on a bond between two like atoms of a non-metal or metalloid to those atoms.", "The values leave out spin–orbit coupling.", "The remaining notes are on the crystal's structure and ground state.", "The gap in r²SCAN+rVV10 is typically 20 to 30% too narrow, by our tests.", "With spin–orbit coupling a gap in r²SCAN+rVV10 is usually too narrow, so it needn't be nearer the real one than the gap without."], "caution": "The crystal's structure or ground state is in some doubt; see the notes after the results.", "structure": {"cell": {"a": 4.192, "c": 6.837}, "sites": [["Mg", "2a", 0, 0, 0], ["Te", "2c", "1/3", "2/3", 0.25]], "relaxed_in": "r²SCAN+rVV10", "starting_structure": "a calculated one from the Open Quantum Materials Database"}, "values": {"mean_charges_e": {"Mg": 1.65, "Te": -1.65}, "mean_basin_volumes_Å3": {"Mg": 6.6, "Te": 45.4}}, "ground_state": {"method": "r²SCAN+rVV10", "program": "our DFT code", "energy_above_hull_meV_per_atom": 23, "magnetic_order": "none"}, "notes_on_the_results": {"notes": ["The remaining notes are on the crystal's structure and ground state.", "The crystal lies 23 meV per atom above another structure of this formula, a measured one (COD 1538744) in space group P6_3mc."]}, "run_times": {"this_property": ["Our DFT code, r²SCAN+rVV10 single point with Bader charges (4 atoms, 486 k-points): 6 s on 4 vCPUs (AMD EPYC)."]}}